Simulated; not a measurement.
{"formula": "Rb5NaO2Se", "space_group": "P4/mmm", "property": "relaxed structure and formation energy", "method": {"name": "r²SCAN+rVV10", "program": "dft"}, "notes": ["A learned potential took the relaxation's first steps, and DFT finished it. No distortion of lower symmetry was looked for, except any that an order of spins or orbitals brings, so the crystal may be unstable against one.", "The hull is built from a list of measured and predicted phases of these elements, in the same method. Most of those were relaxed by a learned potential and then loosely by DFT, which in a few left the potential's cell as it was.", "A label such as Rb1 counts that element's sites, in the structure's order.", "The formation energy is relative to bcc Rb, bcc Na, O₂ molecules and trigonal Se.", "Our list of phases has no other structure of this formula, so none was compared."], "caution": "Some of these results are doubtful; see the notes after them.", "structure": {"cell": {"a": 5.412, "c": 10.168}, "sites": [["Rb", "1a", 0, 0, 0], ["Rb", "4i", 0, 0.5, 0.2294], ["Na", "1b", 0, 0, 0.5], ["O", "2g", 0, 0, 0.2877], ["Se", "1c", 0.5, 0.5, 0]], "relaxed_in": "r²SCAN+rVV10", "before_relaxation": {"source": "a calculated one from the Alexandria database", "space_group": "P4/mmm", "cell": {"a": 5.538, "c": 10.305}, "sites": [["Rb", "1a", 0, 0, 0], ["Rb", "4i", 0, 0.5, 0.2324], ["Na", "1b", 0, 0, 0.5], ["O", "2g", 0, 0, 0.2873], ["Se", "1c", 0.5, 0.5, 0]]}}, "values": {"formation_energy_eV_per_atom": -1.168, "energy_above_hull_meV_per_atom": 59, "cohesive_energy_eV_per_atom": 2.69, "band_gap_eV": 0.79, "gap_is_direct": true, "least_direct_gap_eV": 0.79, "density_g_per_cm3": 3.13, "volume_Å3_per_atom": 33.09, "magnetic_order": "none", "dimensions_of_bonding": 3, "is_polar": false, "nearest_neighbours_Å": {"Na–O": 2.16, "Rb–O": 2.77, "Rb–Se": 3.57}, "neighbours": {"Rb1": "2 O at 2.93 Å (180° apart), 8 Rb at 3.57 Å and 4 Se at 3.83 Å [RbO₂Se₄ octahedron]", "Rb2": "2 O at 2.77 Å (155° apart), 2 Rb at 3.57 Å and 2 Se at 3.57 Å [RbO₂Se₂, with angles of 98 and 155°]", "Na": "2 O at 2.16 Å (180° apart)", "O": "1 Na at 2.16 Å and 5 Rb (4 at 2.77 and 1 at 2.93 Å) [ONaRb₅ octahedron, angles 78 to 102°]", "Se": "12 Rb (8 at 3.57 and 4 at 3.83 Å) [SeRb₁₂ cuboctahedron]"}, "shortest_distances_of_other_pairs_Å": {"Rb–Na": 3.86}, "lowest_mixture_of_other_formulas": [{"formula": "Rb6OSe2", "space_group": "P-3m1", "share_of_atoms": 0.5, "formation_energy_eV_per_atom": -1.233, "structure_is_by_analogy": true}, {"formula": "RbNaO", "space_group": "P4/nmm", "share_of_atoms": 0.333, "formation_energy_eV_per_atom": -1.269, "structure_is_from": "the Materials Project"}, {"formula": "Rb2O", "space_group": "Fm-3m", "share_of_atoms": 0.167, "formation_energy_eV_per_atom": -1.123, "structure_is_from": "the Materials Project"}], "energy_above_that_mixture_meV_per_atom": 59}, "notes_on_the_results": {"notes": ["No moments survive from a start with parallel spins.", "The band gap is direct, at Γ. The valence bands are as high at Z, to within 0.01 eV.", "At its size, the gap in r²SCAN+rVV10 is typically 20 to 40% too narrow, by our tests, and can be under half the real one."], "on_the_method": {"known_error": "On compounds with a large volume per atom in our tests, it missed measured formation enthalpies by 0.06 eV per atom and volumes by 1.7% on average. Its competing phases and elements may have used any of our builds. Put on one zero, their energies agreed within 0.13 meV per atom in nine of ten, but about one magnetic run in fifty ended in another state."}}, "run_times": {"relaxation_and_ground_state": ["The learned potential PET-MAD, first guess at the structure, which DFT may not use (9 atoms): 11 s on 4 vCPUs (AMD EPYC).", "r²SCAN+rVV10 single point, 2 runs (9 atoms): 7 s (128 k-points) and 12 s (36 k-points, spin-polarised) on 4 vCPUs.", "r²SCAN+rVV10 relaxation (9 atoms, 64 k-points, 5 steps): 15 s on 4 vCPUs (AMD EPYC).", "r²SCAN+rVV10 single point with band energies (9 atoms, 72 k-points, bands at 63 k-points): 5 s on 16 vCPUs (Intel Xeon).", "r²SCAN+rVV10 single point with band energies (9 atoms, 72 k-points, bands at 11 k-points): 7 s on 4 vCPUs (AMD EPYC).", "Together these used 4.8 vCPU-minutes."]}}